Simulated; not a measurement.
{"formula": "Np2O5Cl4", "space_group": "P-1", "property": "effective masses", "method": {"name": "r²SCAN+rVV10 without spin–orbit coupling or phonons, as the bare bands' conductivity masses, averaged over each edge's carriers at 300 K", "program": "The DFT code and BoltzTraP2 26.3.1"}, "notes": ["A carrier's mass is the harmonic mean over directions.", "The distance to the next band is the least at one k-point, among the states within 0.1 eV of the edge.", "A density-of-states mass gives the effective density of states at 300 K, and can lie under the conductivity mass where a band isn't parabolic.", "Values are capped at 50 mₑ. A heavier mass is only rough, and the interpolation's noise can make it far too light.", "In reality an actinide's 5f bands are much changed by spin–orbit coupling and by correlation, which are left out, so the figures for any edge that is made of them are only a rough guide.", "Coordinates of k are in the reciprocal axes of the conventional cell.", "The remaining notes are on the crystal's structure and ground state.", "Where empty 5f levels set the gap, that in r²SCAN+rVV10 can be far narrower than a hybrid functional's, and we haven't tested it against measurement.", "With spin–orbit coupling a gap in r²SCAN+rVV10 is usually too narrow, so it needn't be nearer the real one than the gap without."], "caution": "Some of these results are doubtful; see the notes after them.", "structure": {"cell": {"a": 5.128, "b": 6.628, "c": 7.659, "alpha": 71.84, "beta": 77.55, "gamma": 85.03}, "sites": [["Np", "2i", 0.091, 0.8927, 0.2639], ["O", "1a", 0, 0, 0], ["O", "2i", 0.194, 0.2585, 0.6407], ["O", "2i", 0.3741, 0.047, 0.191], ["Cl", "2i", 0.1864, 0.792, 0.616], ["Cl", "2i", 0.3479, 0.5813, 0.1893]], "relaxed_in": "r²SCAN+rVV10", "starting_structure": "a calculated one from the Alexandria database"}, "values": {"electron_mass_mₑ": "over 50", "electron_masses_by_direction_mₑ": {"along c": 29, "at 19° from [1−10]": "over 50", "at 21° from [110]": "over 50"}, "electron_density_of_states_mass_mₑ": 42, "effective_density_of_conduction_states_at_300_K_per_cm3": 6.7e+21, "conduction_bottom_at": "zone-boundary point k = (0.5, 0, 0.5)", "distance_to_the_next_conduction_band_eV": 0.0, "hole_mass_mₑ": 5.5, "hole_masses_by_direction_mₑ": {"at 4° from a": 2.8, "at 9° from b": 5.4, "normal to the ab plane": "over 50"}, "hole_density_of_states_mass_mₑ": 7.4, "effective_density_of_valence_states_at_300_K_per_cm3": 5e+20, "valence_top_at": "zone-boundary point k = (0.5, 0, 0.5)", "distance_to_the_next_valence_band_eV": 0.15}, "ground_state": {"method": "r²SCAN+rVV10", "program": "dft", "energy_above_hull_meV_per_atom": 104, "magnetic_order": "none"}, "notes_on_the_results": {"notes": ["Electrons, whose edge lies at the zone-boundary point k = (0.5, 0, 0.5): 28.7 mₑ along c, 340 at 19° from [1−10] and 590 at 21° from [110], with a harmonic mean of 76. Their density-of-states mass, with all bands and valleys, is 41.6 mₑ. At the edge's own wavevector, the next band lies 0.05 eV higher. Among the states within 0.1 eV of the edge, that vertical distance falls to zero.", "Holes, whose edge lies at the zone-boundary point k = (0.5, 0, 0.5): 2.82 mₑ at 4° from a, 5.39 at 9° from b and 180 normal to the ab plane, with a harmonic mean of 5.49. Their density-of-states mass, with all bands and valleys, is 7.40 mₑ. At the edge's own wavevector, the next band lies 0.38 eV lower. Among the states within 0.1 eV of the edge, that vertical distance falls to about 0.15 eV.", "HSE06 puts the conduction bottom at Γ, so the electrons' masses may differ from these.", "With spin–orbit coupling the conduction bottom is at Γ, so the electrons' masses may differ from these.", "The gap of these bands, 1.05 eV, is well under HSE06's with spin–orbit coupling, 1.76, so their edges may be other states than the real ones, or have other shapes.", "The remaining notes are on the crystal's structure and ground state.", "The crystal's relaxation moved far from the starting structure."], "on_the_method": {"known_error": "We have no test on bands as narrow as its electrons' and holes', whose masses depend strongly on the functional, and whose real carriers often hop as small polarons."}}, "run_times": {"this_property": ["r²SCAN+rVV10 single point with band energies, 5 runs (11 atoms, 45 k-points): from 15 s (bands at 113 k-points) to 30 s (bands at 320 k-points) on 16 vCPUs (Intel Xeon), summing to 2.1 min.", "BoltzTraP2, band interpolation and Boltzmann transport (11 atoms, 9 bands, 640 irreducible k-points): 10 s on 4 vCPUs (Intel Xeon).", "Together these used 34 vCPU-minutes."]}}